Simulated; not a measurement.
{"series": "Exchange of hydroxide, oxide or water for HF, to give Ge(IV) with n × fluoride, at a net charge of 0", "what_changes": "the number of ligands, n", "about": "These values are gathered from the members' own records, and the series may have further members that aren't given here. A pair of members is compared in the methods that have both. The methods disagree on it if two put it in opposite orders, each by more than any stated margin, and it's otherwise too close to tell if one is within that margin. Signs are counted likewise. A percentage is null where the mean size is within the margin. Agreement between methods doesn't show that they're right.", "quantities": [{"quantity": "log₁₀ K of exchange, with 12 outer waters", "methods_and_checks": ["Single points in def2-TZVPD and SMD water, with any CCSD(T) in a local approximation (DLPNO) and near its basis limit, on B3LYP-D4's structures and vibrations of the lowest forms that a learned potential proposed, at 25 °C. Any CCSD(T) has ωB97M-V's outer waters. All methods share their arrangements, which scatter by about 6 kJ/mol a solute, so small differences between members may be chance. We found too few measured constants of this sort to check it. As a rough guide, this is the check of our binding constants. Against 553 binding constants that were measured, or follow from measured constants, ωB97M-V's values with 12 outer waters were 2.5 powers of ten off on average (50% of their mean size), with a mean error of +1.8."]}, {"quantity": "log₁₀ K of exchange, with no outer waters", "methods_and_checks": ["Single points in def2-TZVPD and SMD water, with any CCSD(T) in a local approximation (DLPNO) and near its basis limit, on B3LYP-D4's structures and vibrations of the lowest forms that a learned potential proposed, at 25 °C. Each species' form was chosen by ωB97M-V, allowing for outer waters, and so needn't be its lowest without them, or in another method. We found too few measured constants of this sort to check it. As a rough guide, this is the check of our binding constants. Against 553 binding constants that were measured, or follow from measured constants, ωB97M-V's values with no outer waters were 9.3 powers of ten off on average (185% of their mean size), with a mean error of +9.3."], "members": [{"member": "n = 1", "note": "[Ge(OH)₄] + HF ⇌ [GeF(OH)₃(H₂O)].", "ωB97M-V": 2.9, "PBE0-D3(BJ)": 1.9, "r²SCAN-D4": 3.7, "LC-ωPBE-D3(BJ)": 2.0, "CCSD(T)": 0.6}, {"member": "n = 2", "note": "[GeF(OH)₃(H₂O)] + HF ⇌ [GeF₂(OH)₂(H₂O)₂].", "ωB97M-V": 0.8, "PBE0-D3(BJ)": -0.2, "r²SCAN-D4": 1.8, "LC-ωPBE-D3(BJ)": -0.1, "CCSD(T)": -2.3}, {"member": "n = 3", "note": "[GeF₂(OH)₂(H₂O)₂] + HF ⇌ [GeF₃(OH)(H₂O)₂] + H₂O.", "ωB97M-V": 6.3, "PBE0-D3(BJ)": 6.2, "r²SCAN-D4": 6.9, "LC-ωPBE-D3(BJ)": 6.5, "CCSD(T)": 6.0}, {"member": "n = 4", "note": "[GeF₃(OH)(H₂O)₂] + HF ⇌ [GeF₄(H₂O)₂] + H₂O.", "ωB97M-V": 6.3, "PBE0-D3(BJ)": 6.2, "r²SCAN-D4": 6.9, "LC-ωPBE-D3(BJ)": 6.5, "CCSD(T)": 5.7}], "agreement": {"margin": 0.5, "all methods": {"on_each_member's_sign": {"agree": 3, "disagree": 1}, "on_each_pair's_order": {"agree": 5, "disagree": 0, "too_close_to_tell": 1}}, "PBE0-D3(BJ) against ωB97M-V": {"on_each_member's_sign": {"agree": 3, "disagree": 0, "too_close_to_tell": 1}, "on_each_pair's_order": {"agree": 5, "disagree": 0, "too_close_to_tell": 1}, "mean_difference": -0.55, "mean_absolute_difference_as_percent_of_the_mean_size": 13.5, "mean_absolute_difference_in_changes_between_members_as_percent_of_their_mean_size": 18.1}, "r²SCAN-D4 against ωB97M-V": {"on_each_member's_sign": {"agree": 4, "disagree": 0}, "on_each_pair's_order": {"agree": 5, "disagree": 0, "too_close_to_tell": 1}, "mean_difference": 0.75, "mean_absolute_difference_as_percent_of_the_mean_size": 18.4, "mean_absolute_difference_in_changes_between_members_as_percent_of_their_mean_size": 7.0}, "LC-ωPBE-D3(BJ) against ωB97M-V": {"on_each_member's_sign": {"agree": 3, "disagree": 0, "too_close_to_tell": 1}, "on_each_pair's_order": {"agree": 5, "disagree": 0, "too_close_to_tell": 1}, "mean_difference": -0.35, "mean_absolute_difference_as_percent_of_the_mean_size": 13.5, "mean_absolute_difference_in_changes_between_members_as_percent_of_their_mean_size": 22.1}, "CCSD(T) against ωB97M-V": {"on_each_member's_sign": {"agree": 3, "disagree": 1}, "on_each_pair's_order": {"agree": 5, "disagree": 0, "too_close_to_tell": 1}, "mean_difference": -1.57, "mean_absolute_difference_as_percent_of_the_mean_size": 38.7, "mean_absolute_difference_in_changes_between_members_as_percent_of_their_mean_size": 50.8}}}, {"quantity": "the product's shortest bond from the centre to that ligand, in Å", "methods_and_checks": ["B3LYP-D4 in C-PCM water, with no outer waters. Each species' form was chosen by ωB97M-V, allowing for outer waters, and so needn't be its lowest without them, or in another method."], "members": [{"member": "n = 1", "note": "In [GeF(OH)₃(H₂O)].", "B3LYP-D4": 1.814}, {"member": "n = 2", "note": "In [GeF₂(OH)₂(H₂O)₂].", "B3LYP-D4": 1.814}, {"member": "n = 3", "note": "In [GeF₃(OH)(H₂O)₂].", "B3LYP-D4": 1.79}, {"member": "n = 4", "note": "In [GeF₄(H₂O)₂].", "B3LYP-D4": 1.784}]}]}